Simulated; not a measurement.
{"formula": "NaCaLaCl6", "space_group": "P-31c", "property": "orbital make-up of the electronic states", "method": {"name": "r²SCAN+rVV10, with Löwdin's projections of the states", "program": "our DFT code", "known_error": "In our tests on 61 crystals, our DFT code and VASP agreed within 0.05 eV on a centre and 1 point on a share nine times in ten, but another choice of orbitals often changes a share by 10 to 60% of itself, and typically moves a centre by 0.1 eV, or by 0.3 for an early metal's d and 0.7 for a metal's p."}, "notes": ["Our DFT code projects the states on free atoms' orbitals, made orthogonal by Löwdin's method, and our own script averages over energy, so counts and shares are approximate.", "A shell's centre is the mean energy of the middle 80% of its filled states, over all its element's atoms, and its marks are the means around their 10% and 90% points. Its count includes its share of the bonds, so a formally empty shell has one too.", "Energies are from the valence-band top, and states are counted down to −12 eV, or −17 for La 5d and Cl 3p. A shell may have gaps between its marks, so its centre is a mean and needn't be a level. Weight in a distant band can pull a mark far out, and the centre too.", "The shares of the highest filled and the lowest empty state are means over any states that are degenerate with them. Those within 0.3 eV can differ, since a flatter band nearby can outweigh that state.", "The rest of the states lies in shells that aren't named, such as most elements' outer s, or in no orbital, as between the atoms. Most metals' empty p shells aren't projected on, so their neighbours' counts and shares take in part of that weight.", "The empty d shell of Ca is projected on for the shares, and not for the counts.", "The d shells of Ca and La are wide enough to take in part of the neighbours' states, so their weight in the filled states can be too high.", "The f shell of La is empty in the free atom, so its count is mixed in from other states, and its weight in the filled states depends much on the projection.", "r²SCAN puts the empty f levels of La too low, so their share of the lowest empty states can be too high.", "The remaining notes are on the crystal's structure and ground state.", "The gap of a halide in r²SCAN+rVV10 is typically 25 to 35% too narrow, by our tests."], "values": {"filled_shells": {"La 5d": {"electrons_per_atom": 1.5, "centre_eV": null, "lower_mark_eV": null, "upper_mark_eV": -0.9}, "La 4f": {"electrons_per_atom": 0.2, "centre_eV": -0.77, "lower_mark_eV": -1.5, "upper_mark_eV": -0.3}, "Cl 3p": {"electrons_per_atom": 5.6, "centre_eV": -1.1, "lower_mark_eV": -2.0, "upper_mark_eV": -0.3}}, "shares_within_0.3_eV_of_the_valence_band_top_percent": {"Cl 3p": 97, "La 5d": 1, "La 4f": 1}, "shares_within_0.3_eV_of_the_conduction_band_bottom_percent": {"La 4f": 96, "Cl 3p": 1, "Ca 3d": 1, "La 5d": 1, "the rest": 1}, "shares_of_the_highest_filled_state_percent": {"Cl 3p": 98, "La 4f": 1}, "shares_of_the_lowest_empty_state_percent": {"La 4f": 97, "Ca 3d": 2, "the rest": 1}}, "structure": {"cell": {"a": 7.081, "c": 11.851}, "sites": [["Na", "2b", 0, 0, 0], ["Ca", "2c", "1/3", "2/3", 0.25], ["La", "2d", "2/3", "1/3", 0.25], ["Cl", "12i", 0.0076, 0.346, 0.1251]], "relaxed_in": "r²SCAN+rVV10", "starting_structure": "a calculated one from the Alexandria database"}, "ground_state": {"method": "r²SCAN+rVV10", "program": "our DFT code", "energy_above_hull_meV_per_atom": 74, "magnetic_order": "none"}, "notes_on_the_results": {"notes": ["Part of La 5d lies far down, among the s bands, which pull its lower mark down to −13.3 eV, and can pull its centre too, which comes out at −3.20 eV, so neither is given as a value."]}, "run_times": {"this_property": ["Our DFT code, r²SCAN+rVV10 single point with density of states, 2 runs (18 atoms, 48 k-points, 405-point k-mesh for the density of states): 13 to 31 s each on 16 vCPUs.", "Of these, the runs added for the analysis of the shells (methods run: r²SCAN+rVV10) used 8.3 vCPU-minutes.", "Of these, the runs added for the analysis of the band edges (methods run: r²SCAN+rVV10) used 3.5 vCPU-minutes.", "A calculation may also rest on runs that weren't added for it."]}}